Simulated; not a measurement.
{"series": "added S, on bare RuAl(110)", "what_changes": "the coverage", "about": "These values are gathered from the members' own records, and the series may have further members that aren't given here. A pair of members is compared in the methods that have both. The methods disagree on it if two put it in opposite orders, each by more than any stated margin, and it's otherwise too close to tell if one is within that margin. Signs are counted likewise. A percentage is null where the mean size is within the margin. Agreement between methods doesn't show that they're right.", "quantities": [{"quantity": "the mean energy of 1/2 S₂(g) → S(surface), in eV", "methods_and_checks": ["r²SCAN+rVV10, on the lowest structures that a search on learned potentials and DFT's relaxations found. A mean or a change counts from the starting surface. RPBE and rev-vdW-DF2 are single points on the r²SCAN+rVV10 structures and lattice, and of those only rev-vdW-DF2 has dispersion. The cell keeps the untreated lattice, so a modified layer can be strained. Energies have no zero-point, thermal or spin–orbit terms, and none is a barrier. Against measurements, r²SCAN+rVV10 overbound atoms on metals by a mean 12% of their bonds (28% for halogens), where RPBE erred by 5%, and its shifts of levels were off by 38%. Both missed our marks."], "members": [{"member": "1.0 per nm², or 1/8 for each (1×1) cell of the unreconstructed face", "note": "The added atoms lie on the surface, and break none of its back bonds. Its own record lists a doubt.", "r²SCAN+rVV10": -3.05, "RPBE": -2.4, "rev-vdW-DF2": -2.89}, {"member": "4.0 per nm², or 1/2 for each (1×1) cell of the unreconstructed face", "note": "The added atoms lie on the surface, and break none of its back bonds. Its own record lists a doubt.", "r²SCAN+rVV10": -3.19, "RPBE": -2.5, "rev-vdW-DF2": -3.0}, {"member": "8.0 per nm², or 1 for each (1×1) cell of the unreconstructed face", "note": "The added atoms lie on the surface, and break none of its back bonds. Its own record lists a doubt.", "r²SCAN+rVV10": -2.85, "RPBE": -2.18, "rev-vdW-DF2": -2.69}, {"member": "12.0 per nm², or 3/2 for each (1×1) cell of the unreconstructed face", "note": "Back bonds broken in the cell: 14. Added atoms that lie beneath a neighbour: 2. Atoms other than H, N, O, S and halogens that lie over 1.2 Å from the starting places that they best match: 3 Al (up to 3.3 Å; 3 lifted by over 1.5 Å, and at most 2.6). Its own record lists a doubt.", "r²SCAN+rVV10": -2.32, "RPBE": -1.68, "rev-vdW-DF2": -2.21}, {"member": "16.0 per nm², or 2 for each (1×1) cell of the unreconstructed face", "note": "Back bonds broken in the cell: 37. Added atoms that lie beneath a neighbour: 4. Atoms other than H, N, O, S and halogens that lie over 1.2 Å from the starting places that they best match: 6 Al (up to 4.0 Å; 6 lifted by over 1.5 Å, and at most 3.9) and 3 Ru (up to 2.4 Å). With so many moved, another matching of the atoms could give far fewer broken and new bonds. New bonds among the surface's own atoms: 1 Al–Ru and 4 Ru–Ru. Its own record lists a doubt.", "r²SCAN+rVV10": -2.09, "RPBE": -1.46, "rev-vdW-DF2": -2.0}], "agreement": {"margin": 0.03, "all methods": {"on_each_member's_sign": {"agree": 5, "disagree": 0}, "on_each_pair's_order": {"agree": 10, "disagree": 0}}, "RPBE against r²SCAN+rVV10": {"on_each_member's_sign": {"agree": 5, "disagree": 0}, "on_each_pair's_order": {"agree": 10, "disagree": 0}, "mean_difference": 0.656, "mean_absolute_difference_as_percent_of_the_mean_size": 24.3, "mean_absolute_difference_in_changes_between_members_as_percent_of_their_mean_size": 5.1}, "rev-vdW-DF2 against r²SCAN+rVV10": {"on_each_member's_sign": {"agree": 5, "disagree": 0}, "on_each_pair's_order": {"agree": 10, "disagree": 0}, "mean_difference": 0.142, "mean_absolute_difference_as_percent_of_the_mean_size": 5.3, "mean_absolute_difference_in_changes_between_members_as_percent_of_their_mean_size": 8.5}}}, {"quantity": "the change of the work function, in eV", "methods_and_checks": [{"for": ["1.0 per nm², or 1/8 for each (1×1) cell of the unreconstructed face", "4.0 per nm², or 1/2 for each (1×1) cell of the unreconstructed face", "8.0 per nm², or 1 for each (1×1) cell of the unreconstructed face"], "about": "r²SCAN+rVV10, on the lowest structures that a search on learned potentials and DFT's relaxations found. A mean or a change counts from the starting surface. RPBE and rev-vdW-DF2 are single points on the r²SCAN+rVV10 structures and lattice, and of those only rev-vdW-DF2 has dispersion. The cell keeps the untreated lattice, so a modified layer can be strained. Energies have no zero-point, thermal or spin–orbit terms, and none is a barrier. Against measurements, r²SCAN+rVV10 overbound atoms on metals by a mean 12% of their bonds (28% for halogens), where RPBE erred by 5%, and its shifts of levels were off by 38%. Both missed our marks."}, {"for": ["12.0 per nm², or 3/2 for each (1×1) cell of the unreconstructed face", "16.0 per nm², or 2 for each (1×1) cell of the unreconstructed face"], "about": "r²SCAN+rVV10, on the lowest structures that a search on learned potentials and DFT's relaxations found. A mean or a change counts from the starting surface. RPBE and rev-vdW-DF2 are single points on the r²SCAN+rVV10 structures and lattice, and of those only rev-vdW-DF2 has dispersion. The cell keeps the untreated lattice, so a modified layer can be strained. Energies have no zero-point, thermal or spin–orbit terms, and none is a barrier. Against measurements, r²SCAN+rVV10 overbound atoms on metals by a mean 12% of their bonds (28% for halogens), where RPBE erred by 5%, and its shifts of levels were off by 38%. Both missed our marks. A rebuilt layer's shift of levels depends on the structure that its search ended in, which all the methods share. In 76 such layers a second search moved it by a mean 22% (0.24 eV) in r²SCAN+rVV10, and by up to 2 eV, with a change of sign. It moved 78 plain overlayers' shifts by a mean 4%, and seven of those by 0.05 to 0.5 eV."}], "members": [{"member": "1.0 per nm², or 1/8 for each (1×1) cell of the unreconstructed face", "note": "Its own record lists a doubt.", "r²SCAN+rVV10": 0.11, "RPBE": 0.12, "rev-vdW-DF2": 0.11}, {"member": "4.0 per nm², or 1/2 for each (1×1) cell of the unreconstructed face", "note": "Its own record lists a doubt.", "r²SCAN+rVV10": 0.39, "RPBE": 0.39, "rev-vdW-DF2": 0.31}, {"member": "8.0 per nm², or 1 for each (1×1) cell of the unreconstructed face", "note": "Its own record lists a doubt.", "r²SCAN+rVV10": 0.7, "RPBE": 0.68, "rev-vdW-DF2": 0.61}, {"member": "12.0 per nm², or 3/2 for each (1×1) cell of the unreconstructed face", "note": "Its own record lists a doubt.", "r²SCAN+rVV10": 1.35, "RPBE": 1.29, "rev-vdW-DF2": 1.19}, {"member": "16.0 per nm², or 2 for each (1×1) cell of the unreconstructed face", "note": "Its own record lists a doubt.", "r²SCAN+rVV10": 0.92, "RPBE": 0.88, "rev-vdW-DF2": 0.79}], "agreement": {"margin": 0.03, "all methods": {"on_each_member's_sign": {"agree": 5, "disagree": 0}, "on_each_pair's_order": {"agree": 10, "disagree": 0}}, "RPBE against r²SCAN+rVV10": {"on_each_member's_sign": {"agree": 5, "disagree": 0}, "on_each_pair's_order": {"agree": 10, "disagree": 0}, "mean_difference": -0.022, "mean_absolute_difference_as_percent_of_the_mean_size": 3.7, "mean_absolute_difference_in_changes_between_members_as_percent_of_their_mean_size": 6.0}, "rev-vdW-DF2 against r²SCAN+rVV10": {"on_each_member's_sign": {"agree": 5, "disagree": 0}, "on_each_pair's_order": {"agree": 10, "disagree": 0}, "mean_difference": -0.092, "mean_absolute_difference_as_percent_of_the_mean_size": 13.3, "mean_absolute_difference_in_changes_between_members_as_percent_of_their_mean_size": 12.3}}}, {"quantity": "the energy to take off Ru(g), in eV", "methods_and_checks": ["r²SCAN+rVV10. Each value is one local removal from the lowest structure that a search found, with ligands from within 5 Å. What stays behind was only relaxed, so a value is an upper bound, and can jump by several eV between members with the atom that was within reach and how well its hole heals. All the methods share those structures, so their agreement doesn't make such a jump a trend in etching. None has been checked against a measurement. RPBE and rev-vdW-DF2 are single points on the r²SCAN+rVV10 structures and lattice, and of those only rev-vdW-DF2 has dispersion. The cell keeps the untreated lattice, so a modified layer can be strained. Energies have no zero-point, thermal or spin–orbit terms, and none is a barrier."], "members": [{"member": "1.0 per nm², or 1/8 for each (1×1) cell of the unreconstructed face", "note": "Bonds cut: 6 Al–Ru and 1 Ru–S. Its own record lists a doubt.", "r²SCAN+rVV10": 7.72, "RPBE": 6.98, "rev-vdW-DF2": 8.06}, {"member": "4.0 per nm², or 1/2 for each (1×1) cell of the unreconstructed face", "note": "Bonds cut: 6 Al–Ru and 1 Ru–S. Its own record lists a doubt.", "r²SCAN+rVV10": 7.95, "RPBE": 7.14, "rev-vdW-DF2": 8.23}, {"member": "8.0 per nm², or 1 for each (1×1) cell of the unreconstructed face", "note": "Bonds cut: 6 Al–Ru and 2 Ru–S. Its own record lists a doubt.", "r²SCAN+rVV10": 8.47, "RPBE": 7.5, "rev-vdW-DF2": 8.64}, {"member": "12.0 per nm², or 3/2 for each (1×1) cell of the unreconstructed face", "note": "Bonds cut: 4 Al–Ru, 3 Ru–S and 1 Ru–Ru. Its own record lists a doubt.", "r²SCAN+rVV10": 6.79, "RPBE": 5.95, "rev-vdW-DF2": 7.2}, {"member": "16.0 per nm², or 2 for each (1×1) cell of the unreconstructed face", "note": "Bonds cut: 2 Al–Ru, 1 Ru–Ru and 4 Ru–S. Its own record lists a doubt.", "r²SCAN+rVV10": 7.49, "RPBE": 6.5, "rev-vdW-DF2": 7.84}], "agreement": {"margin": 0.03, "all methods": {"on_each_member's_sign": {"agree": 5, "disagree": 0}, "on_each_pair's_order": {"agree": 10, "disagree": 0}}, "RPBE against r²SCAN+rVV10": {"on_each_member's_sign": {"agree": 5, "disagree": 0}, "on_each_pair's_order": {"agree": 10, "disagree": 0}, "mean_difference": -0.87, "mean_absolute_difference_as_percent_of_the_mean_size": 11.3, "mean_absolute_difference_in_changes_between_members_as_percent_of_their_mean_size": 17.3}, "rev-vdW-DF2 against r²SCAN+rVV10": {"on_each_member's_sign": {"agree": 5, "disagree": 0}, "on_each_pair's_order": {"agree": 10, "disagree": 0}, "mean_difference": 0.31, "mean_absolute_difference_as_percent_of_the_mean_size": 4.0, "mean_absolute_difference_in_changes_between_members_as_percent_of_their_mean_size": 14.4}}}]}